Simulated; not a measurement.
{"formula": "Y3Au4Ga7", "space_group": "C2/m", "property": "relaxed structure and formation energy", "method": {"name": "r²SCAN", "program": "our DFT code", "known_error": "On alloys and other crystals with few anions or none in our tests, it missed measured formation enthalpies by 0.05 eV per atom and volumes by 1.5% on average. Its competing phases and elements may have used any of our builds. Put on one zero, their energies agreed within 0.13 meV per atom in nine of ten, but about one magnetic run in fifty ended in another state."}, "notes": ["A learned potential took the relaxation's first steps, and DFT finished it. No distortion of lower symmetry was looked for, except any that an order of spins or orbitals brings, so the crystal may be unstable against one.", "The values with spin–orbit coupling rest on a further run, with no atom moved. All the others leave it out. In our tests on six compounds, our DFT code and VASP differed by 0.01 eV per atom on average in the coupling's effect on the formation energy.", "The hull is built from a list of measured and predicted phases of these elements, in the same method. Most of those were relaxed by a learned potential and then loosely by DFT, which in a few left the potential's cell as it was.", "In our tests the cohesive energies of 22 transition metals missed by 0.4 eV per atom on average, and a compound carries its elements' errors in proportion.", "The states at the Fermi level are averaged over about 0.1 eV.", "A label such as Y1 counts that element's sites, in the structure's order.", "The formation energy is relative to hcp Y (ferromagnetic in r²SCAN, unlike the real metal; the moments lower that metal by about 40 meV per Y atom), fcc Au and α-Ga."], "structure": {"cell": {"a": 16.057, "b": 4.305, "c": 9.695, "beta": 127.28}, "sites": [["Y", "2a", 0, 0, 0], ["Y", "4i", 0.3129, 0, 0.3102], ["Au", "4i", 0.1364, 0, 0.4085], ["Au", "4i", 0.3483, 0, 0.9789], ["Ga", "2c", 0, 0, 0.5], ["Ga", "4i", 0.1502, 0, 0.8715], ["Ga", "4i", 0.3295, 0, 0.7004], ["Ga", "4i", 0.4945, 0, 0.701]], "relaxed_in": "r²SCAN", "before_relaxation": {"source": "a calculated one from the Alexandria database", "space_group": "C2/m", "cell": {"a": 16.117, "b": 4.383, "c": 9.752, "beta": 127.18}, "sites": [["Y", "2a", 0, 0, 0], ["Y", "4i", 0.311, 0, 0.309], ["Au", "4i", 0.1362, 0, 0.4081], ["Au", "4i", 0.3482, 0, 0.9784], ["Ga", "2c", 0, 0, 0.5], ["Ga", "4i", 0.1488, 0, 0.8698], ["Ga", "4i", 0.3301, 0, 0.6998], ["Ga", "4i", 0.4955, 0, 0.6972]]}}, "values": {"formation_energy_eV_per_atom": -0.675, "energy_above_hull_meV_per_atom": 2, "cohesive_energy_eV_per_atom": 3.96, "band_gap_eV": 0.0, "states_at_fermi_level_per_eV_per_atom": 0.28, "unenhanced_sommerfeld_coefficient_mJ_per_K2_per_mol_of_atoms": 0.65, "density_g_per_cm3": 9.61, "volume_Å3_per_atom": 19.05, "magnetic_order": "none", "formation_energy_with_spin_orbit_eV_per_atom": -0.697, "band_gap_with_spin_orbit_eV": 0.0, "states_at_fermi_level_with_spin_orbit_per_eV_per_atom": 0.28, "dimensions_of_bonding": 3, "is_polar": false, "nearest_neighbours_Å": {"Au–Ga": 2.53, "Y–Ga": 3.06, "Y–Au": 3.16}, "neighbours": {"Y1": "6 Au at 3.16 Å and 10 Ga (4 at 3.31, 2 at 3.32 and 4 at 3.57 Å)", "Y2": "9 Ga at 3.06 to 3.38 Å and 6 Au at 3.17 to 3.58 Å", "Au1": "6 Ga at 2.60 to 2.82 Å and 4 Y (1 at 3.16, 2 at 3.17 and 1 at 3.49 Å)", "Au2": "5 Ga at 2.53 to 2.68 Å and 4 Y (2 at 3.16 and 2 at 3.22 Å)", "Ga1": "2 Au at 2.82 Å, 6 Ga (2 at 2.88 and 4 at 2.94 Å) and 4 Y at 3.22 Å [cuboctahedron]", "Ga2": "3 Au (2 at 2.59 and 1 at 2.68 Å), 3 Ga (1 at 2.88 and 2 at 2.93 Å) and 4 Y (2 at 3.06, 1 at 3.32 and 1 at 3.38 Å) [2 more Ga at 3.38 Å]", "Ga3": "4 Au (1 at 2.53, 2 at 2.60 and 1 at 2.64 Å), 1 Ga at 2.65 Å and 4 Y (2 at 3.10 and 2 at 3.31 Å)", "Ga4": "3 Au (1 at 2.55 and 2 at 2.73 Å), 5 Ga (1 at 2.65, 2 at 2.93 and 2 at 2.94 Å) and 4 Y (1 at 3.08, 1 at 3.16 and 2 at 3.57 Å)"}, "shortest_distances_of_other_pairs_Å": {"Au–Au": 3.64, "Y–Y": 4.0}, "lowest_mixture_of_other_formulas": [{"formula": "Y2Au3Ga5", "space_group": "Ibam", "share_of_atoms": 0.714, "formation_energy_eV_per_atom": -0.657, "structure_is_from": "OQMD"}, {"formula": "YAuGa3", "space_group": "I4mm", "share_of_atoms": 0.179, "formation_energy_eV_per_atom": -0.614, "structure_is_by_analogy": true}, {"formula": "YAuGa", "space_group": "Imm2", "share_of_atoms": 0.107, "formation_energy_eV_per_atom": -0.921, "structure_is_by_analogy": true}], "energy_above_that_mixture_meV_per_atom": 2}, "notes_on_the_results": {"notes": ["Another structure of this formula, one built by analogy with a form of Y₃Cu₄Ga₇, in space group C2/m too but with its atoms arranged differently, lies 17 meV per atom above the crystal.", "The relaxed crystal is itself among the listed phases, one from Alexandria.", "No lower state came from starting with parallel spins.", "Its electrons could fill whole bands, but these overlap the next by at least 1.54 eV."]}, "run_times": {"relaxation_and_ground_state": ["The learned potential PET-MAD, first guess at the structure, which DFT may not use (14 atoms): 11 s on 4 vCPUs (AMD EPYC).", "Our DFT code, r²SCAN single point, 2 runs (14 atoms): 19 s (135 k-points, light settings) and 23 s (40 k-points, spin-polarised) on 4 vCPUs (AMD EPYC).", "Our DFT code, r²SCAN single point, 3 runs (14 atoms): from 11 s (324 k-points) to 12 s (135 k-points, spin-polarised, light settings) on 16 vCPUs (AMD EPYC), summing to 34 s.", "Our DFT code, r²SCAN relaxation, 2 runs (14 atoms): 15 s (135 k-points, 6 steps) and 24 s (324 k-points, 4 steps) on 16 vCPUs (AMD EPYC).", "Our DFT code, r²SCAN single point with band energies (14 atoms, 160 k-points, bands at 214 k-points): 28 s on 16 vCPUs (AMD EPYC).", "Our DFT code, r²SCAN single point with density of states (14 atoms, 81 k-points, 648-point k-mesh for the density of states): 18 s on 16 vCPUs (AMD EPYC).", "Our DFT code, r²SCAN+SOC single point with density of states (14 atoms, 81 k-points, 648-point k-mesh for the density of states): 61 s on 16 vCPUs (AMD EPYC).", "Together these used 52 vCPU-minutes."]}}